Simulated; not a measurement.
{"formula": "U2IrC2", "space_group": "I4/mmm", "property": "orbital make-up of the electronic states", "method": {"name": "r²SCAN, with Löwdin's projections of the states", "program": "our DFT code", "known_error": "In our tests on 61 crystals, our DFT code and VASP agreed within 0.05 eV on a centre and 1 point on a share nine times in ten, but another choice of orbitals often changes a share by 10 to 60% of itself, and typically moves a centre by 0.1 eV, or by 0.3 for an early metal's d and 0.7 for a metal's p."}, "notes": ["Our DFT code projects the states on free atoms' orbitals, made orthogonal by Löwdin's method, and our own script averages over energy, so counts and shares are approximate.", "A shell's centre is the mean energy of the middle 80% of its filled states, over all its element's atoms, and its marks are the means around their 10% and 90% points. Its count includes its share of the bonds, so a formally empty shell has one too.", "Energies are from the Fermi level, and states are counted down to −12 eV, or −17 for U 6d and C 2p. A shell may have gaps between its marks, so its centre is a mean and needn't be a level. Weight in a distant band can pull a mark far out, and the centre too.", "In reality the 5f states of U are much changed by spin–orbit coupling and by correlation, which are left out, so their figures are only a rough guide.", "Densities of states are of both spins, and are converged to about 5%, except beside narrow peaks and in dips. Those at the Fermi level are averaged over about 0.1 eV, so beside a steep edge they take in its tail.", "The rest of the states lies in shells that aren't named, such as most elements' outer s, or in no orbital, as between the atoms. Most metals' empty p shells aren't projected on, so their neighbours' counts and shares take in part of that weight.", "The d shell of U is wide enough to take in part of the neighbours' states, so its weight in the filled states and at the Fermi level can be too high.", "These states are calculated without spin–orbit coupling, which would split Ir 5d.", "The remaining notes are on the crystal's structure and ground state.", "A partly filled 5f shell has several states in r²SCAN, and a calculation can end in one that is up to 0.1 eV per atom above the lowest, with another gap and another ranking of the magnetic orders. In our tests, r²SCAN's volumes for metals with moments on uranium ran from 4% too small to 7% too large. In our tests against measurement, r²SCAN bound uranium's carbides too weakly, by 0.05 to 0.3 eV per atom, and most where they have least carbon.", "DFT can miss strong correlation in the 5f bands of uranium, so the real states at the Fermi level may be quite different.", "r²SCAN can give a metal moments that are too large, or that the real one lacks, and can choose the wrong order."], "caution": "The crystal's structure or ground state is in some doubt; see the notes after the results.", "structure": {"cell": {"a": 3.494, "c": 12.516}, "sites": [["U", "4e", 0, 0, 0.3542], ["Ir", "2a", 0, 0, 0], ["C", "4e", 0, 0, 0.1697]], "relaxed_in": "r²SCAN", "starting_structure": "a measured one from the Crystallography Open Database"}, "values": {"filled_shells": {"U 6d": {"electrons_per_atom": 2.6, "centre_eV": null, "lower_mark_eV": null, "upper_mark_eV": -1.1}, "U 5f": {"electrons_per_atom": 2.7, "centre_eV": -1.14, "lower_mark_eV": -3.6, "upper_mark_eV": -0.2}, "Ir 5d": {"electrons_per_atom": 7.7, "centre_eV": -3.16, "lower_mark_eV": -5.1, "upper_mark_eV": -1.2}, "C 2p": {"electrons_per_atom": 2.9, "centre_eV": -2.93, "lower_mark_eV": -5.1, "upper_mark_eV": -1.2}}, "states_at_the_fermi_level_per_eV_per_atom": 0.67, "mean_states_per_eV_per_atom_in_ranges_from_the_fermi_level": {"−1.5 to 0 eV": 0.9, "−0.3 to 0 eV": 0.93, "0 to 0.3 eV": 0.71, "0 to 1.5 eV": 1.7}, "shares_at_the_fermi_level_percent": {"U 5f": 74, "U 6d": 13, "Ir 5d": 5, "C 2p": 4, "the rest": 4}, "states_at_the_fermi_level_per_eV_per_atom_of_its_element": {"U 6d": 0.22, "U 5f": 1.24, "Ir 5d": 0.15, "C 2p": 0.074}}, "ground_state": {"method": "r²SCAN", "program": "our DFT code", "energy_above_hull_meV_per_atom": 0, "magnetic_order": "ferromagnetic"}, "notes_on_the_results": {"notes": ["Part of U 6d lies far down, among the s bands, which pull its lower mark down to −9.7 eV, and can pull its centre too, which comes out at −3.78 eV, so neither is given as a value.", "Within 1.5 eV of the Fermi level the density of states, per eV and atom and averaged over about 0.1 eV, is highest (3.77) at the upper end of that range. Within 1.5 eV of the Fermi level it is lowest (0.55) at −0.75 eV.", "The remaining notes are on the crystal's structure and ground state.", "The ground state's moments on uranium are the spins alone, without the orbital moments that spin–orbit coupling brings. The real moments on uranium, and their order, may be quite different, and in many such metals they vanish.", "Spin–orbit coupling takes the ground state's density of states at the Fermi level from 0.67 to 0.87 per eV per atom. So large a change may come from a sharp peak, and is then unreliable."]}, "run_times": {"this_property": ["Our DFT code, r²SCAN single point with density of states (5 atoms, 11×11×11 k-mesh, 20×20×20 k-mesh for the density of states, spin-polarised): 24 s on 16 vCPUs (AMD EPYC)."]}}